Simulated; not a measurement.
{"material": "amorphous SiO₂/largely crystalline HfO₂ with an oxide layer of 75% La and 25% Al", "family": "dipole layers between amorphous silica and largely crystalline hafnia", "design": {"dopant": "La", "codopant": "Al", "share": 25}, "added_cations_1e14_per_cm2": {"Al": 1.81, "La": 5.44}, "method": "Learned potentials made this structure. NEP89 quenched the two films, and PET-MAD relaxed them, and then, with every mass set to 25 u, melted the middle of the stack at 5000 K, held it at 3200 K for 4.5 ps, cooled it to 1400 K in 9 ps and then to 100 K, and relaxed it. r²SCAN at 500 eV (PAW, Γ point, dipole correction) then relaxed it for up to 12 steps, towards 0.12 eV/Å. Atoms tagged 0 stayed where the potentials put them, and those tagged 2 moved as one body. The undoped stacks' and crystalline oxides' values were calculated beforehand in the DFT code, with the same PAW files. A threshold shift is the vacuum step of a blank, which is the same stack with a layer of HfO₂, less this stack's.", "check_against_measurements": "This method missed its check: for six elements, differences between mean shifts were 0.32 V off, where 0.25 was allowed and predicting no change gives 0.44. That supports a large change's direction, and not its size. The other quantities are unchecked. Measured with Al alone, in other stacks: +40 mV for each 10¹⁴/cm² (Suarez-Segovia et al., IEEE Electron Device Letters), and +0.12 V for 0.56 nm of its oxide (Zheng et al., IEEE Transactions on Electron Devices, 2022).", "limits": "There is no silicon channel, gate metal or fixed charge, and the layer was put at the interface by hand. The potentials have no explicit long-range electrostatics. PET-MAD's energies favour large dipoles more than r²SCAN's do, so it probably exaggerates differences between layers. The slab's free faces can set its gap. The melt's height is fixed by an assumed volume for each oxide, which the added thickness mostly repeats.", "note": "This is one small glass. Its step scatters from glass to glass by 0.6 to 1.2 V, depending on the layer, so only the mean of many is a prediction. A state's shares are as the DFT code divides it among the atoms, and another division would give other shares.", "zero_of_the_shifts": "The blank only adds HfO₂ to HfO₂, which should shift nothing, yet its vacuum step lies 0.26 ± 0.05 V from that of the stack with no layer, for an unknown cause. So the zero of these shifts is unsure by about that much, and those from the blank were mostly more negative than the measured ones.", "threshold_shift_of_all_cells_V": {"mean": -0.486, "standard_error": 0.073, "cells": 128, "mean_from_the_stack_with_no_layer": -0.221}, "r2SCAN": {"vacuum_step_hafnia_less_silica_eV": -0.478, "slab_gap_eV": 3.849, "highest_filled_state_shares": {"Si": 0.0, "O": 0.94, "Hf": 0.04, "La": 0.01, "Al": 0.01}, "lowest_empty_state_shares": {"Si": 0.0, "O": 0.04, "Hf": 0.0, "La": 0.96, "Al": 0.0}, "threshold_shift_V": -1.317, "largest_force_left_eV_per_angstrom": 0.077, "dopants": {"Al": {"effective_coordination_number": 4.07, "oxygen_bond_angstrom": 1.783, "share_of_its_oxygens_on_Si": 0.5, "share_of_its_oxygens_on_Hf": 0.5}, "La": {"effective_coordination_number": 4.78, "oxygen_bond_angstrom": 2.415, "share_of_its_oxygens_on_Si": 0.57, "share_of_its_oxygens_on_Hf": 0.5}}, "Si_O_Si_bridges": 40, "oxygens_on_one_Si": 16, "O_O_bonds": 0}, "structure_from_the_learned_potentials": {"cell_angstrom": [10.5, 10.5, 29.0], "elements": "Si O O Si O O Si O O O O O O O O O O O Si Si O Si O O O O Si Si O O Si O O Si Si O Si O Si Si O O O O Si Si O O O O O O O Si Si O O O Si Si Si O O Si O O O Si O O O Si O O O O Hf O O O O Hf O O O O Hf O O O O O O Hf O Hf O O Hf O O O O Hf Hf Hf Hf Hf O Hf Hf Hf Hf O Hf Hf Hf O Hf O O O O Hf O Hf O O O O O O O O O O Hf O O Hf O Hf O O La O La O O O Al O La O O O O La La O Al O La O", "tags": "00100110100011011001000010011011101100100111100001101101110010010111010111121121111211222212122221221222112121112122112211122111221212221122211211111111111111111111", "positions_angstrom": [[9.808, 4.388, 5.888], [6.827, 3.411, 7.682], [6.907, 6.356, 11.508], [0.954, 9.727, 6.335], [6.502, 7.398, 5.339], [2.971, 8.182, 9.241], [2.893, 4.43, 8.913], [2.878, 5.903, 8.244], [8.416, 7.648, 9.688], [0.759, 0.532, 5.35], [5.803, 4.938, 5.891], [9.678, 7.114, 7.343], [4.834, 4.894, 12.081], [5.152, 10.256, 10.923], [9.866, 4.404, 7.503], [1.09, 1.488, 10.759], [9.293, 1.881, 11.962], [4.779, 7.23, 7.176], [6.358, 0.833, 6.323], [10.005, 1.733, 10.519], [8.28, 4.0, 5.494], [10.03, 7.358, 5.78], [0.396, 3.266, 5.395], [7.738, 0.859, 7.222], [6.333, 4.378, 10.052], [0.888, 8.255, 5.654], [6.811, 3.658, 6.085], [7.919, 7.613, 11.245], [3.73, 1.971, 11.268], [4.859, 0.7, 7.04], [0.056, 4.247, 8.926], [0.26, 6.856, 14.091], [7.802, 2.6, 14.289], [3.263, 0.778, 7.474], [5.805, 3.343, 8.909], [4.914, 6.583, 9.767], [3.914, 7.117, 8.52], [10.159, 9.804, 7.357], [5.998, 9.879, 12.289], [6.037, 6.415, 6.535], [4.265, 3.652, 8.501], [9.717, 3.211, 9.858], [5.824, 1.907, 9.665], [1.542, 3.64, 8.583], [5.606, 5.634, 10.857], [0.844, 1.93, 6.2], [7.196, 6.24, 7.693], [6.655, 10.052, 5.342], [10.175, 5.834, 5.213], [1.656, 4.729, 14.978], [0.157, 5.65, 9.697], [2.39, 1.992, 6.763], [2.062, 3.114, 12.671], [4.533, 1.041, 10.208], [7.415, 8.677, 5.737], [9.262, 7.298, 12.103], [2.774, 4.826, 10.466], [3.413, 0.788, 9.073], [9.21, 0.554, 7.869], [8.287, 7.394, 8.111], [1.722, 6.158, 14.216], [6.299, 2.237, 5.479], [8.869, 8.301, 5.092], [2.245, 1.64, 11.933], [10.222, 1.77, 7.4], [9.212, 4.815, 13.077], [9.265, 0.646, 9.51], [7.116, 1.105, 14.512], [7.6, 8.695, 7.379], [6.635, 0.799, 12.895], [2.43, 9.941, 7.003], [9.281, 6.39, 13.524], [4.408, 6.174, 17.803], [8.028, 5.504, 17.902], [7.795, 0.252, 17.954], [6.252, 9.007, 23.896], [7.837, 6.63, 19.62], [8.146, 6.754, 14.573], [2.754, 9.01, 23.898], [9.769, 5.757, 19.989], [1.369, 5.652, 18.055], [4.598, 2.624, 16.427], [8.496, 3.018, 19.12], [4.499, 6.604, 21.894], [0.717, 3.261, 19.183], [2.593, 10.459, 20.309], [4.497, 2.607, 23.47], [9.75, 6.568, 23.855], [1.001, 9.329, 22.085], [2.75, 3.755, 23.908], [6.246, 5.404, 20.231], [6.248, 1.314, 23.841], [8.191, 8.138, 18.376], [2.751, 10.444, 22.365], [0.993, 1.359, 21.885], [6.253, 10.445, 22.368], [4.496, 1.354, 21.885], [2.265, 0.358, 12.86], [9.752, 10.449, 22.371], [9.752, 9.012, 23.903], [2.035, 9.332, 16.462], [4.502, 9.327, 22.079], [8.001, 1.358, 21.889], [4.502, 7.861, 23.475], [1.09, 1.341, 19.805], [8.092, 1.215, 19.665], [0.998, 2.607, 23.475], [2.997, 5.462, 16.578], [6.245, 3.755, 23.898], [2.482, 9.413, 18.341], [1.147, 6.852, 19.676], [9.657, 4.31, 18.25], [8.003, 7.861, 23.476], [6.066, 7.892, 19.698], [6.249, 5.195, 22.374], [2.749, 5.196, 22.381], [4.581, 6.555, 19.763], [5.212, 2.283, 18.264], [1.001, 7.863, 23.48], [9.749, 1.316, 23.846], [10.324, 3.472, 16.568], [2.789, 6.953, 15.141], [0.404, 1.076, 15.338], [9.751, 5.198, 22.382], [8.004, 6.607, 21.893], [1.317, 2.009, 16.82], [9.779, 0.364, 20.32], [6.262, 0.357, 20.184], [8.001, 4.081, 22.088], [8.005, 9.33, 22.083], [2.783, 5.33, 20.226], [2.751, 6.568, 23.851], [5.717, 1.323, 15.336], [2.747, 1.313, 23.836], [1.0, 4.082, 22.093], [6.254, 6.565, 23.846], [6.421, 9.289, 18.231], [2.837, 3.593, 17.473], [4.496, 4.078, 22.083], [7.999, 2.609, 23.475], [9.748, 3.758, 23.907], [4.324, 1.174, 19.634], [0.097, 0.885, 18.008], [0.997, 6.61, 21.897], [6.53, 6.36, 16.144], [2.93, 2.598, 20.151], [9.628, 9.784, 16.667], [4.481, 9.947, 18.391], [2.518, 1.042, 18.222], [3.025, 1.722, 15.641], [2.358, 3.951, 19.187], [8.136, 0.035, 15.073], [10.365, 2.92, 14.158], [2.976, 7.808, 19.567], [4.684, 4.513, 15.76], [2.256, 5.981, 12.673], [7.233, 8.977, 11.694], [7.525, 3.304, 12.174], [3.388, 10.014, 14.734], [0.649, 8.508, 18.794], [3.084, 4.485, 12.138], [5.092, 9.174, 13.37], [1.461, 7.085, 10.588], [5.989, 8.41, 16.55]]}, "structure_after_r2SCAN": {"cell_angstrom": [10.5, 10.5, 29.0], "elements": "Si O O Si O O Si O O O O O O O O O O O Si Si O Si O O O O Si Si O O Si O O Si Si O Si O Si Si O O O O Si Si O O O O O O O Si Si O O O Si Si Si O O Si O O O Si O O O Si O O O O Hf O O O O Hf O O O O Hf O O O O O O Hf O Hf O O Hf O O O O Hf Hf Hf Hf Hf O Hf Hf Hf Hf O Hf Hf Hf O Hf O O O O Hf O Hf O O O O O O O O O O Hf O O Hf O Hf O O La O La O O O Al O La O O O O La La O Al O La O", "tags": "00100110100011011001000010011011101100100111100001101101110010010111010111121121111211222212122221221222112121112122112211122111221212221122211211111111111111111111", "positions_angstrom": [[9.808, 4.388, 5.888], [6.827, 3.411, 7.682], [6.861, 6.432, 11.497], [0.954, 9.727, 6.335], [6.502, 7.398, 5.339], [2.978, 8.199, 9.214], [2.896, 4.437, 8.925], [2.878, 5.903, 8.244], [8.414, 7.658, 9.678], [0.759, 0.532, 5.35], [5.803, 4.938, 5.891], [9.678, 7.114, 7.343], [4.818, 4.901, 12.076], [5.147, 10.251, 10.883], [9.866, 4.404, 7.503], [1.083, 1.389, 10.88], [9.228, 1.863, 11.944], [4.779, 7.23, 7.176], [6.358, 0.833, 6.323], [10.02, 1.7, 10.55], [8.28, 4.0, 5.494], [10.03, 7.358, 5.78], [0.396, 3.266, 5.395], [7.738, 0.859, 7.222], [6.333, 4.401, 10.054], [0.888, 8.255, 5.654], [6.811, 3.658, 6.085], [7.91, 7.652, 11.234], [3.733, 1.99, 11.256], [4.859, 0.7, 7.04], [0.069, 4.233, 8.926], [0.163, 6.774, 14.106], [7.785, 2.539, 14.291], [3.263, 0.778, 7.474], [5.805, 3.361, 8.917], [4.908, 6.576, 9.748], [3.914, 7.117, 8.52], [10.159, 9.804, 7.357], [5.983, 9.859, 12.252], [6.037, 6.415, 6.535], [4.265, 3.652, 8.501], [9.781, 3.164, 9.849], [5.828, 1.926, 9.676], [1.557, 3.64, 8.574], [5.595, 5.656, 10.864], [0.844, 1.93, 6.2], [7.196, 6.24, 7.693], [6.655, 10.052, 5.342], [10.175, 5.834, 5.213], [1.664, 4.731, 14.942], [0.142, 5.637, 9.69], [2.39, 1.992, 6.763], [2.052, 3.128, 12.664], [4.53, 1.052, 10.209], [7.415, 8.677, 5.737], [9.24, 7.29, 12.087], [2.777, 4.831, 10.472], [3.413, 0.797, 9.067], [9.21, 0.554, 7.869], [8.287, 7.394, 8.111], [1.664, 6.169, 14.2], [6.299, 2.237, 5.479], [8.869, 8.301, 5.092], [2.292, 1.622, 12.014], [10.222, 1.77, 7.4], [9.085, 4.799, 13.034], [9.298, 0.621, 9.507], [7.049, 1.078, 14.524], [7.6, 8.695, 7.379], [6.534, 0.795, 12.91], [2.43, 9.941, 7.003], [9.192, 6.366, 13.488], [4.307, 6.328, 17.787], [7.868, 5.428, 17.844], [7.754, 0.191, 17.982], [6.104, 9.096, 23.86], [7.639, 6.622, 19.479], [8.047, 6.776, 14.504], [2.606, 9.098, 23.862], [9.598, 5.833, 19.891], [1.301, 5.692, 18.006], [4.552, 2.709, 16.442], [8.451, 2.985, 19.005], [4.351, 6.693, 21.858], [0.614, 3.364, 19.138], [2.417, 10.573, 20.29], [4.349, 2.695, 23.434], [9.602, 6.657, 23.819], [0.853, 9.417, 22.049], [2.602, 3.844, 23.872], [6.082, 5.512, 20.163], [6.1, 1.402, 23.805], [7.738, 7.964, 17.905], [2.603, 10.532, 22.329], [0.845, 1.447, 21.849], [6.105, 10.533, 22.332], [4.348, 1.442, 21.849], [2.45, 0.397, 12.985], [9.604, 10.537, 22.335], [9.604, 9.1, 23.867], [1.935, 9.457, 16.431], [4.354, 9.415, 22.043], [7.853, 1.446, 21.853], [4.354, 7.949, 23.439], [0.971, 1.486, 19.806], [7.932, 1.252, 19.653], [0.85, 2.695, 23.439], [2.951, 5.53, 16.562], [6.097, 3.844, 23.862], [2.212, 9.568, 18.34], [0.987, 6.892, 19.612], [9.551, 4.336, 18.164], [7.855, 7.949, 23.44], [5.961, 8.016, 19.642], [6.101, 5.284, 22.338], [2.601, 5.284, 22.345], [4.412, 6.75, 19.739], [5.186, 2.331, 18.264], [0.853, 7.951, 23.444], [9.601, 1.404, 23.81], [10.294, 3.479, 16.528], [2.686, 7.021, 15.121], [0.264, 1.116, 15.326], [9.603, 5.287, 22.346], [7.856, 6.695, 21.857], [1.312, 1.996, 16.765], [9.644, 0.47, 20.277], [6.105, 0.401, 20.147], [7.853, 4.169, 22.052], [7.857, 9.418, 22.047], [2.662, 5.436, 20.184], [2.603, 6.656, 23.815], [5.674, 1.354, 15.367], [2.599, 1.402, 23.8], [0.852, 4.17, 22.057], [6.106, 6.653, 23.81], [6.201, 9.393, 18.118], [2.798, 3.671, 17.449], [4.348, 4.166, 22.047], [7.851, 2.698, 23.439], [9.6, 3.846, 23.871], [4.193, 1.271, 19.612], [0.234, 0.718, 18.002], [0.849, 6.698, 21.861], [6.45, 6.614, 16.141], [2.811, 2.72, 20.142], [9.596, 9.768, 16.595], [4.268, 10.0, 18.406], [2.512, 1.204, 18.223], [3.013, 1.75, 15.647], [2.255, 4.051, 19.14], [7.994, -0.064, 15.066], [10.329, 2.959, 14.138], [2.766, 7.94, 19.535], [4.663, 4.596, 15.772], [2.21, 6.006, 12.658], [7.28, 9.054, 11.647], [7.422, 3.224, 12.181], [3.628, 9.938, 14.914], [0.402, 8.474, 18.662], [3.058, 4.508, 12.149], [5.098, 9.067, 13.28], [1.441, 7.12, 10.56], [5.556, 8.685, 16.39]]}, "run_times": ["melt and quench of 2 cells with the learned potential PET-MAD, 64 runs (164 atoms): 2,437 to 4,564 s each on 4 vCPUs (AMD EPYC, Intel Xeon).", "r²SCAN relaxation, 128 runs (164 atoms): 139 to 1,220 s each on 16 vCPUs (AMD EPYC, Intel Xeon).", "HSE06 single point, 4 runs (164 atoms): 522 to 1,167 s each on 16 vCPUs (AMD EPYC, Intel Xeon)."]}